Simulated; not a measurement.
{"material": "P4/mbm YB₄(100) on Im-3m Fe(111)", "family": "joints between two conductors", "design": {"substrate": "Fe", "film": "YB4", "fit": 1}, "method": "One abrupt interface between two stoichiometric slabs in vacuum, at 0 K, with the film strained to the substrate. Indices are on the axes of each space group's standard setting. Each crystal was relaxed beforehand in r²SCAN+rVV10 in VASP. The learned potential PET-MAD ranked its faces and endings, and with D3 chose the arrangement, and but for magnetic metals and some other magnets set the film's thinning and inner displacements and each slab's far face, which DFT holds as they are. r²SCAN+rVV10 in our DFT code (PAW, 480 eV, dipole correction) relaxed up to 6 Å on each side of the interface, and the same atoms of each slab alone, for up to three pairs of endings. The values are those of the pair with the highest work of separation less the cost of its two cuts, which is the potential's less what the bare slabs gain in DFT.", "check_against_measurements": {"summary": "The works were compared with published values for 30 pairs. The 6 pairs of solid elements, whose values rest on estimated surface energies, were 0.27 J/m² off (root mean square), but the 24 of a metal on a carbide, nitride or boride, mostly measured as liquid drops and then raised by 28% (the median by which the solid metals' calculated surface energies exceed their liquids' measured surface tensions), were 1.3 J/m² too high on average, and their differences hardly beat predicting none (1.15 against 1.26 J/m²). The work functions of 41 faces, nearly all of elements, were 0.31 eV off, and 0.11 eV too low on average. Works between other compounds, and the distance, are unchecked. About a fifth of the library was added after this comparison: most of its magnets, ordered alloys and semimetals, every crystal of over 24 atoms, and those with Pr, Nd or a noble gas.", "properties": {"work of separation": {"bar": "missed, with an error in a change of 1.18 J/m², against a bar of 0.45 and 1.44 for predicting no change", "least_change_taken_as_resolved": "1.45 J/m²"}, "contact potential": {"bar": "missed, with an error in a change of 0.41 eV, against a bar of 0.30 and 0.82 for predicting no change", "least_change_taken_as_resolved": "0.45 eV"}}}, "warnings": ["Nothing tests how far the two crystals would react in time, or whether this interface could be grown. Other faces, endings or oxygen contents can give very different values."], "substrate": {"formula": "Fe", "space_group": "Im-3m", "lattice_lengths_A": [2.855, 2.855, 2.855], "face": "(111)", "cells_in_the_ending": 1, "outer_planes_before_relaxing": "Fe, Fe at 0.8 Å, Fe at 1.6 Å, Fe at 2.5 Å", "bare_work_function_eV": 3.84}, "film": {"formula": "YB4", "space_group": "P4/mbm", "lattice_lengths_A": [7.096, 7.096, 4.013], "face": "(100)", "cells_in_the_ending": 1, "outer_planes_before_relaxing": "YB, B at 0.7 Å, B₃ at 1.2 Å, B at 1.6 Å", "on_the_relaxed_bare_face": "each element's outermost atom lies at a depth of 0.0 Å for B and 0.0 Å for Y", "note": "The lattice lengths are the unstrained crystal's, and the bare levels the strained film's.", "bare_work_function_eV": 3.82}, "fit": "1 cell of YB₄(100) on 2 of Fe(111), with [001] along [10-1], in 28.2 Å² and 68 atoms; the film is strained by +0.6% and −1.5% in the plane and +0.2% along its normal", "values": {"work_of_separation_J_per_m2": 3.25, "shortest_distance_across_A": 1.99, "contact_potential_eV": -0.02}, "standard_errors": {}, "definitions": {"work_of_separation_J_per_m2": "The energy to part the interface into two relaxed slabs, with the film still strained.", "shortest_distance_across_A": "The shortest distance between an atom of the substrate and one of the film.", "contact_potential_eV": "The film's work function less the substrate's, on the bare faces that join."}, "search": ["the learned potential PET-MAD, with D3's dispersion, relaxed 32 placings, and has a work of separation of 4.58 J/m² for this one", "YB₄ ends, before relaxing and in one cell of its face, in YB, B at 0.7 Å, B₃ at 1.2 Å, B at 1.6 Å", "the potential has no spin, and was given Cr in place of Fe", "in the search, ferromagnetic Fe kept its bulk's structure throughout"], "other_endings": [], "bonding": "shortest distance across 1.99 Å (B–Fe, the film's atom first); contacts within 1.17 times their covalent radii and 0.7 Å of both atoms' shortest: B–Fe 35.4 per nm² at 1.99–2.49 Å, Y–Fe 17.7 per nm² at 2.66–3.02 Å", "structure": {"cell_A": [[4.038, 0.0, 0.0], [0.0, 6.993, 0.0], [0.0, 0.0, 38.4]], "symbols": "Fe Fe Fe Fe Fe Fe Fe Fe Fe Fe Fe Fe Fe Fe Fe Fe Fe Fe Fe Fe Fe Fe Fe Fe Fe Fe Fe Fe Y B B B B B B B B Y Y B B B B B B B B Y Y B B B B B B B B Y Y B B B B B B B B Y", "substrate_atoms": 28, "positions_from_the_learned_potential_A": [[4.04, 2.33, 6.89], [4.04, 0.0, 7.72], [2.02, 1.17, 8.54], [4.04, 2.33, 9.37], [0.0, 0.0, 10.19], [2.02, 1.17, 11.02], [4.04, 2.33, 11.84], [4.04, 0.0, 12.66], [2.02, 1.17, 13.49], [0.0, 2.33, 14.31], [0.0, 0.0, 15.14], [2.02, 1.17, 15.96], [0.0, 2.33, 16.78], [0.0, 0.0, 17.61], [2.02, 5.83, 6.89], [2.02, 3.5, 7.72], [0.0, 4.66, 8.54], [2.02, 5.83, 9.37], [2.02, 3.5, 10.19], [0.0, 4.66, 11.02], [2.02, 5.83, 11.84], [2.02, 3.5, 12.66], [4.04, 4.66, 13.49], [2.02, 5.83, 14.31], [2.02, 3.5, 15.14], [0.0, 4.66, 15.96], [2.02, 5.83, 16.78], [2.02, 3.5, 17.61], [0.0, 0.92, 31.5], [2.02, 6.13, 31.51], [2.02, 2.85, 30.73], [2.02, 4.51, 30.69], [0.82, 5.72, 30.33], [3.22, 5.72, 30.33], [2.02, 6.95, 29.93], [2.02, 1.62, 29.64], [2.02, 5.46, 29.04], [0.0, 3.53, 29.03], [4.04, 6.95, 28.03], [2.02, 1.94, 27.95], [2.02, 5.08, 27.36], [2.02, 3.43, 26.99], [3.22, 2.2, 26.72], [0.82, 2.2, 26.73], [2.02, 0.97, 26.45], [2.02, 6.3, 26.1], [2.02, 2.46, 25.47], [0.0, 4.43, 25.43], [0.0, 0.93, 24.46], [2.02, 5.95, 24.42], [2.02, 2.81, 23.79], [2.02, 4.46, 23.47], [0.81, 5.7, 23.2], [3.23, 5.7, 23.2], [2.02, 6.92, 22.9], [2.02, 1.59, 22.46], [2.02, 5.41, 21.99], [4.04, 3.44, 21.87], [4.04, 0.04, 20.93], [2.02, 1.89, 20.73], [2.02, 4.99, 20.38], [2.02, 3.37, 19.86], [3.17, 2.14, 19.2], [0.87, 2.15, 19.19], [2.02, 0.79, 19.43], [2.02, 6.17, 19.08], [2.02, 1.45, 17.89], [0.0, 4.6, 18.84]], "relaxed_positions_A": [[4.04, 2.33, 6.89], [4.04, 0.0, 7.72], [2.02, 1.17, 8.54], [4.04, 2.33, 9.37], [0.0, 0.0, 10.19], [2.02, 1.17, 11.02], [4.04, 2.33, 11.84], [4.04, -0.0, 12.66], [2.02, 1.16, 13.45], [0.0, 2.34, 14.28], [0.0, 0.01, 15.17], [2.02, 1.17, 15.85], [0.0, 2.32, 16.76], [0.0, 0.18, 17.78], [2.02, 5.83, 6.89], [2.02, 3.5, 7.72], [0.0, 4.66, 8.54], [2.02, 5.83, 9.37], [2.02, 3.5, 10.19], [0.0, 4.66, 11.02], [2.02, 5.83, 11.84], [2.02, 3.5, 12.65], [4.04, 4.68, 13.46], [2.02, 5.84, 14.33], [2.02, 3.51, 15.1], [0.0, 4.7, 15.93], [2.02, 5.91, 16.87], [2.02, 3.42, 17.49], [0.0, 0.88, 31.49], [2.02, 6.1, 31.5], [2.02, 2.82, 30.72], [2.02, 4.47, 30.68], [0.82, 5.68, 30.33], [3.22, 5.68, 30.33], [2.02, 6.92, 29.93], [2.02, 1.58, 29.63], [2.02, 5.43, 29.04], [0.0, 3.5, 29.02], [4.04, 6.92, 28.02], [2.02, 1.91, 27.94], [2.02, 5.05, 27.36], [2.02, 3.4, 26.98], [3.23, 2.17, 26.72], [0.82, 2.17, 26.72], [2.02, 0.94, 26.44], [2.02, 6.27, 26.1], [2.02, 2.42, 25.47], [0.0, 4.4, 25.42], [0.0, 0.9, 24.46], [2.02, 5.92, 24.42], [2.02, 2.78, 23.79], [2.02, 4.43, 23.46], [0.82, 5.66, 23.19], [3.22, 5.66, 23.19], [2.02, 6.9, 22.89], [2.02, 1.57, 22.48], [2.02, 5.37, 21.97], [4.04, 3.44, 21.87], [4.04, -0.01, 20.95], [2.02, 1.87, 20.7], [2.02, 4.97, 20.35], [2.02, 3.36, 19.8], [3.19, 2.12, 19.26], [0.85, 2.12, 19.26], [2.02, 0.78, 19.39], [2.02, 6.16, 19.11], [2.02, 1.45, 17.82], [0.0, 4.59, 18.75]], "largest_force_eV_per_A": 0.074}, "run_times": ["structure search with the learned potential PET-MAD and D3 (68 atoms): 138 s on 16 vCPUs (AMD EPYC).", "r²SCAN+rVV10 relaxation of a slab in our DFT code, 3 runs (28 to 68 atoms): 46 to 824 s each on 16 vCPUs (AMD EPYC, Intel Xeon).", "r²SCAN+rVV10 single point of a slab in our DFT code, 3 runs (28 to 68 atoms): 42 to 642 s each on 16 vCPUs (AMD EPYC, Intel Xeon)."]}